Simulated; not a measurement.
{"formula": "SrCaMgSbAs", "space_group": "Cmc2_1", "property": "band gap under pressure", "method": {"name": "r²SCAN+rVV10, from cells of slightly less and more volume with the shape and atoms relaxed, at 0 K", "program": "dft", "known_error": "In our tests of r²SCAN on nine mostly stiff crystals without moments, the gap's dE/d ln V was on average 1.0 eV from the measured one and its dE/dP 7 meV per GPa, though a soft crystal's error per GPa can be many times that."}, "notes": ["The slopes leave out spin–orbit coupling, which can change them.", "The remaining notes are on the crystal's structure and ground state.", "The gap in r²SCAN+rVV10 is typically 20 to 30% too narrow, by our tests."], "caution": "Some of these results are doubtful; see the notes after them.", "structure": {"cell": {"a": 4.46, "b": 16.428, "c": 8.04}, "sites": [["Sr", "4a", 0, 0.0456, 0], ["Ca", "4a", 0, 0.2106, 0.3671], ["Mg", "4a", 0, 0.3988, 0.1557], ["Sb", "4a", 0, 0.432, 0.8004], ["As", "4a", 0, 0.1796, 0.7333]], "relaxed_in": "r²SCAN+rVV10", "starting_structure": "a calculated one from the Open Quantum Materials Database"}, "values": {"gap_slope_with_pressure_meV_per_GPa": -24.3, "gap_slope_with_log_volume_eV": 1.03, "least_direct_gap_slope_with_log_volume_eV": 0.82, "hydrostatic_bulk_modulus_GPa": 42.3}, "ground_state": {"method": "r²SCAN+rVV10", "program": "dft", "energy_above_hull_meV_per_atom": 41, "band_gap_eV": 1.29, "band_gap_with_spin_orbit_eV": 1.19, "magnetic_order": "none"}, "notes_on_the_results": {"notes": ["With 2% less and more volume (steps of 0.02 in ln V), and the shape and atoms relaxed, the pressure changes by +0.88 and −0.81 GPa, which is a bulk modulus of 42.3 GPa. Each 1% of volume changes a by 0.25%, b by 0.41% and c by 0.34%.", "The r²SCAN+rVV10 gap changes by −21 meV when squeezed and by +20 meV when stretched, so dE/d ln V is 1.03 eV and dE/dP is −24.3 meV per GPa.", "The least direct gap changes by −16 meV when squeezed and by +16 meV when stretched, so its dE/d ln V is 0.82 eV and its dE/dP is −19.5 meV per GPa.", "A slope of under 1 eV in the volume is within the method's error, so even its sign is unsure."]}, "run_times": {"this_property": ["r²SCAN+rVV10 relaxation in a fixed cell, 6 runs (10 atoms, 144 k-points): from 16 s to 46 s (both of those: 4 steps) on 16 vCPUs, summing to 2.6 min.", "r²SCAN+rVV10 single point with band energies, 3 runs (10 atoms, 45 k-points, bands at 26 k-points): 23 s each on 4 vCPUs (Intel Xeon), summing to 69 s.", "Together these used 46 vCPU-minutes."]}}